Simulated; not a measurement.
{"formula": "Y3Mg3Ir2Ag", "space_group": "P-62m", "property": "surface energy and work function", "of": {"face": "(1 1 -2 0)", "terminations": ["half a plane of Mg, with 2 Y at 0.31 Å beneath it as cut", "half a plane of Mg, with 2 Mg at 0.89 Å beneath it as cut"]}, "method": {"name": "r²SCAN on a slab", "program": "dft", "known_error": "In our r²SCAN tests, work functions were 0.2 eV too low on average and up to 0.7 (37 faces of 16 crystals), and five elements' mean surface energies within 21% of measurement; compounds' are untested."}, "notes": ["The surface stress is rough: in our test on one face of a metal, it went from 0.8 to 1.9 N/m with the mesh and the thickness.", "The cut leaves half of one plane on each side, and a face that ends in a whole plane can have very different values.", "The cut breaks 21.3 Y–Mg (3.14 to 3.39 Å), 7.7 Y–Ir (3.00 Å), 5.8 Mg–Ir (2.81 Å), 1.9 Mg–Ag (2.75 Å), 1.9 Mg–Mg (3.24 Å) and 1.9 Y–Ag (3.12 Å) bonds per nm², for the two new faces together.", "The slab's two sides differ, so its energy and stress are their means, and any pair of numbers is in the order of the terminations.", "The slab is bare and stoichiometric. A learned potential (PET-OMat) chose its cut and starting positions, from which r²SCAN relaxed it, with its middle held. A reconstruction may have been missed, and no other thickness was tried.", "The values leave out spin–orbit coupling."], "structure": {"cell": {"a": 7.401, "c": 4.034}, "sites": [["Y", "3f", 0.4215, 0, 0], ["Mg", "3g", 0.7469, 0, 0.5], ["Ir", "2d", "1/3", "2/3", 0.5], ["Ag", "1a", 0, 0, 0]], "relaxed_in": "r²SCAN", "starting_structure": "a calculated one from the Open Quantum Materials Database", "slab": {"atoms": 54, "thickness_A": 11.1, "surface_cell": {"a": 4.03, "b": 25.64, "gamma": 90.0}}}, "values": {"mean_surface_energy_J_per_m2": 1.13, "work_function_eV": [2.91, 3.36], "mean_tensile_surface_stress_averaged_over_directions_N_per_m": 1.6, "outer_atoms_move_out_from_slab_middle_A": [{"Mg": 0.11}, {"Mg": -0.05}]}, "ground_state": {"method": "r²SCAN", "program": "dft", "energy_above_hull_meV_per_atom": 12, "magnetic_order": "none"}, "notes_on_the_results": {"notes": ["Another cut of this face gives 1.12 J/m², as the mean of its two sides."]}, "run_times": {"this_property": ["The learned potential PET-OMat, first guess at the structure, which DFT may not use (9 atoms): 9 s on 4 vCPUs (AMD EPYC).", "The learned potential PET-OMat, screening and relaxations of candidate slabs, 4 runs (at most 112 atoms): from 25 s (1 face) to 3.1 min (10 faces) on 16 vCPUs (AMD EPYC), summing to 4.9 min.", "r²SCAN relaxation in a fixed cell, 5 runs (cell with vacuum, 5 steps): from 55 s (27 atoms, 25 k-points) to 4.0 min (54 atoms, 18 k-points) on 16 vCPUs (Intel Xeon), summing to 8.7 min.", "r²SCAN single point, 7 runs: from 26 s (27 atoms, 64 k-points, cell with vacuum) to 3.0 min (54 atoms, 42 k-points, cell with vacuum) on 16 vCPUs (Intel Xeon), summing to 10 min.", "r²SCAN single point, 3 runs (9 atoms): from 57 s (1,088 k-points) to 3.9 min (1,260 k-points) on 4 vCPUs (Intel Xeon), summing to 7.6 min.", "Together these used 6.9 vCPU-hours.", "These runs were for 5 cuts of its faces together."]}}